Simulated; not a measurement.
{"formula": "NiCo3Cr8S16", "space_group": "Pmm2", "property": "Bader charges", "method": {"name": "r²SCAN, with Bader's analysis of the density", "program": "our DFT code", "known_error": "In our tests on over 100 crystals, our DFT code's and VASP's mean charges of an element differed by 0.01 e in the median, and by about 0.3 e at most, in perchlorates, where our DFT code's match a calculation with all the electrons."}, "notes": ["A Bader charge is not an oxidation state: in a salt it's usually smaller, and in an alloy it also counts how the atoms share the space.", "Our own script averages the atoms' charges, and gives any maximum of the density on a bond between two like atoms of a non-metal or metalloid to those atoms.", "The remaining notes are on the crystal's structure and ground state.", "r²SCAN's large moments can open a gap in a chalcogenide or pnictide of Fe, Co or Ni that is really a metal, as FeSe is, though a real gap may also be over twice as wide.", "r²SCAN can choose the wrong magnetic order, or give one to a crystal that really has none."], "structure": {"cell": {"a": 6.982, "b": 7.053, "c": 9.835}, "sites": [["Ni", "1a", 0, 0, 0], ["Co", "1b", 0, 0.5, 0.2574], ["Co", "1c", 0.5, 0, 0.7578], ["Co", "1d", 0.5, 0.5, 0.5054], ["Cr", "2e", 0.2493, 0, 0.3808], ["Cr", "2f", 0.2496, 0.5, 0.8819], ["Cr", "2g", 0, 0.2496, 0.6325], ["Cr", "2h", 0.5, 0.2493, 0.1306], ["S", "2e", 0.2332, 0, 0.625], ["S", "2e", 0.2639, 0, 0.1375], ["S", "2f", 0.233, 0.5, 0.6387], ["S", "2f", 0.2673, 0.5, 0.1251], ["S", "2g", 0, 0.2336, 0.3897], ["S", "2g", 0, 0.271, 0.879], ["S", "2h", 0.5, 0.2326, 0.374], ["S", "2h", 0.5, 0.2665, 0.8883]], "relaxed_in": "r²SCAN", "starting_structure": "a calculated one from the Materials Project"}, "values": {"mean_charges_e": {"Ni": 0.82, "Co": 0.95, "Cr": 1.41, "S": -0.94}, "mean_basin_volumes_Å3": {"Ni": 13.1, "Co": 13.0, "Cr": 9.5, "S": 22.3}}, "ground_state": {"method": "r²SCAN", "program": "our DFT code", "energy_above_hull_meV_per_atom": null, "magnetic_order": "ferrimagnetic"}, "notes_on_the_results": {"notes": ["The remaining notes are on the crystal's structure and ground state.", "The crystal's relaxation began in space group P-4m2 with 28 atoms in the primitive cell, and didn't keep that symmetry.", "The d electrons can settle in several states here, and a plain start needn't reach the lowest. So after a first relaxation and search of the magnetic orders, our DFT code searched for it, on coarse settings and with no symmetry imposed. The r²SCAN structure and order were then found again, starting from that search's orbitals. A lower state may still exist, as in a larger cell. The crystal isn't compared with competing phases, since their orbitals weren't searched in that way."]}, "run_times": {"this_property": ["Our DFT code, r²SCAN single point with Bader charges (28 atoms, 90 k-points, spin-polarised): 6.8 min on 4 vCPUs (Intel Xeon)."]}}